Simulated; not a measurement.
{"material": "NbRh on 6H-SiC(0001)", "family": "contacts to silicon carbide", "design": {"semiconductor": "6H-SiC", "face": "(0001)", "contact": "NbRh"}, "name": "NbRh on 6H-SiC(0001)", "semiconductor": "6H-SiC", "semiconductor_face": "(0001)", "contact": "NbRh", "contact_structure": "relaxed from COD 2310202", "contact_space_group": "P4/mmm", "spin": "none, so any magnetic order is left out", "terminating_element": null, "segregated_element": null, "method": "Periodic cells of alternating semiconductor and contact, each with two interfaces and its own orientation of the contact, which takes the strain. The learned potential PET-MAD chose each cell's endings and arrangement. Our DFT code then relaxed all but the semiconductor's middle in r²SCAN (PAW, 480 eV). A barrier joins r²SCAN's Fermi level to the bulk's HSE06 band edges through the electrostatic potential in that middle, with spin–orbit coupling in the valence edge. It is the named face's, and the interface energy is the mean of that face's and the opposite one's. The interface energy is against the bulk semiconductor and the strained contact, whose strain energy is the learned potential's, at the chemical potentials given, which are in the middle of any range that is left free, and against the pure element for any added atoms. That with no reservoir has each cell at the potentials that favour it least, of those that the two crystals allow. A relaxation has settled once its forces are under 0.12 eV/Å and the next step promises under 0.03 eV, or once they are under 0.35 eV/Å and two steps have gained under 0.03 eV.", "check_against_measurements": {"summary": "This method failed its comparison with measurements on such contacts. Against 8 published barriers of cleanly laid or reacted contacts on bare 6H-SiC, it was 0.39 eV off (root mean square), and 0.18 eV too high on average. Seven more, on oxygen-covered 3C-SiC, were 0.71 eV too low. Over all 15, the difference between two contacts was 0.51 eV off, which is worse than the 0.41 eV of predicting none, and had the right sign in only 12 of 23 pairs that differ by 0.2 eV or more. Most compounds, and interface energies, are unchecked. The calculated gaps are 0.11 to 0.14 eV under the measured ones in Hara's thesis (Kyoto University). So these values are this method's, and aren't known to be a real contact's.", "properties": {}}, "notes": ["on this polar face the barrier is rough, as the potential's slope in the semiconductor's middle is followed in a straight line to the face", "every interface is clean and at 0 K; the search lets the outer 3 to 4 Å of each crystal mix, which for a reactive metal can take up most or all of the contact, as that may be only 11 Å thick", "the search is short and can miss the lowest arrangement, and the barriers have no image lowering or band bending", "the k-mesh is shifted to leave out the zone's centre, so states at a band's very edge aren't sampled; a negative barrier means that the Fermi level lies in the band, and its size is rough", "VASP supplied the band edges' small steps from the k-mesh to the true extrema, and the spin–orbit shift", "the search could add or remove outer atoms, so the element that meets the contact needn't be the one that usually ends this face"], "caution": "Some of these results are doubtful; see the notes after them.", "electron_barrier_eV": 0.96, "hole_barrier_eV": 1.95, "hse06_band_gap_eV": 2.91, "interface_energy_J_per_m2": 0.01, "interface_energy_with_no_reservoir_J_per_m2": 1.03, "values_are": "means over the cells", "cells_without_a_result": 0, "barrier_standard_error_eV": 0.27, "barrier_standard_error_is": "from the 0.27 eV by which such a contact's cells usually scatter", "chemical_potentials_against_the_elements_eV": {"Si": -0.36, "C": -0.36, "Nb": -0.45, "Rh": -0.45}, "cells": [{"contact_face": "(101)", "contact_strains_percent": [-3.7, -6.5], "area_angstrom2": 24.6, "formula": "C24Nb9Rh12Si29", "electron_barrier_eV": 0.96, "hole_barrier_eV": 1.95, "interface_energy_J_per_m2": 0.01, "rough_electron_barrier_at_the_opposite_face_eV": 0.75, "k_mesh": [6, 6, 1], "largest_force_eV_per_angstrom": 0.07, "relaxation_settled": true, "thickest_mixed_layer_angstrom": 2.0, "contact_atoms": 21, "contact_atoms_over_3.6_angstrom_from_the_semiconductors": 6, "structure_from_the_learned_potential": {"lattice_angstrom": [[0.0, 5.329, 0.0], [-4.615, -2.664, 0.0], [-1.158, -3.317, 36.203]], "species": ["Si", "Rh", "Nb", "Nb", "Rh", "Rh", "Rh", "Si", "Si", "Si", "C", "C", "C", "Si", "Si", "Si", "C", "C", "C", "Si", "Si", "Si", "C", "C", "C", "Si", "Si", "Si", "C", "C", "C", "Si", "Si", "Si", "C", "C", "C", "Si", "Si", "Si", "C", "C", "C", "Si", "Si", "Si", "C", "C", "C", "Si", "Si", "Si", "C", "C", "C", "Si", "Si", "Si", "Nb", "Si", "Rh", "Rh", "Rh", "Rh", "Nb", "Nb", "Nb", "Nb", "Rh", "Rh", "Nb", "Nb", "Rh", "Rh"], "cartesian_positions_angstrom": [[-3.442, 1.544, -13.235], [-1.314, 2.767, -13.371], [-3.836, -1.238, -14.009], [-1.432, -0.075, -13.997], [0.021, 3.562, -11.154], [-1.56, 0.908, -11.211], [-3.063, 3.517, -11.214], [-4.605, -0.915, -9.755], [-1.554, -0.873, -9.751], [-3.069, 1.778, -9.714], [-4.616, -0.892, -7.876], [-1.543, 4.442, -7.874], [-3.076, 1.778, -7.856], [-1.536, 2.666, -7.231], [-0.005, 0.0, -7.23], [-3.08, -0.003, -7.23], [-3.079, 0.001, -5.348], [-0.003, 0.002, -5.348], [-1.538, 2.667, -5.348], [-0.001, 1.778, -4.711], [-1.54, 4.443, -4.711], [-3.078, 1.778, -4.713], [0.0, 1.776, -2.831], [-1.538, 4.441, -2.831], [-3.077, 1.776, -2.831], [-1.538, 0.888, -2.204], [-3.077, -1.776, -2.204], [0.0, 3.553, -2.204], [-1.538, 0.888, -0.317], [-3.077, -1.776, -0.317], [0.0, 3.553, -0.317], [-3.077, 0.0, 0.314], [0.0, 0.0, 0.314], [-1.538, 2.664, 0.314], [-3.077, 0.0, 2.206], [0.0, 0.0, 2.206], [-1.538, 2.664, 2.206], [-1.538, 0.888, 2.831], [-3.077, -1.776, 2.831], [0.0, 3.553, 2.831], [-1.54, 0.886, 4.722], [-3.081, -1.774, 4.723], [0.001, 3.556, 4.722], [-0.01, 1.782, 5.345], [-1.54, 4.434, 5.345], [-3.071, 1.782, 5.348], [-1.54, 4.429, 7.239], [-0.014, 1.785, 7.238], [-3.066, 1.786, 7.245], [-4.621, 2.669, 7.841], [-3.078, -0.004, 7.84], [-1.533, 2.671, 7.916], [-4.623, 2.67, 9.704], [-3.077, -0.008, 9.703], [-1.53, 2.672, 9.884], [-3.143, 1.739, 10.331], [-4.516, -0.947, 10.453], [-1.541, -0.77, 10.456], [-1.602, 2.621, 12.31], [-3.88, 1.315, 12.668], [-1.493, -0.073, 12.875], [-3.883, -1.256, 12.874], [-2.72, 1.977, 14.628], [-0.422, 3.305, 14.695], [-0.309, 0.72, 15.371], [-2.604, -0.635, 15.382], [-4.416, 0.997, 17.252], [-2.107, 2.328, 17.231], [-4.284, -1.595, 17.93], [-1.973, -0.252, 17.954], [-3.107, -0.911, 20.343], [-0.784, 0.431, 20.424], [-3.242, 1.686, 19.67], [-0.929, 3.003, 19.666]]}, "structure_relaxed_in_r2scan": {"lattice_angstrom": [[0.0, 5.329, 0.0], [-4.615, -2.664, 0.0], [-1.043, -3.257, 36.157]], "species": ["Si", "Rh", "Nb", "Nb", "Rh", "Rh", "Rh", "Si", "Si", "Si", "C", "C", "C", "Si", "Si", "Si", "C", "C", "C", "Si", "Si", "Si", "C", "C", "C", "Si", "Si", "Si", "C", "C", "C", "Si", "Si", "Si", "C", "C", "C", "Si", "Si", "Si", "C", "C", "C", "Si", "Si", "Si", "C", "C", "C", "Si", "Si", "Si", "C", "C", "C", "Si", "Si", "Si", "Nb", "Si", "Rh", "Rh", "Rh", "Rh", "Nb", "Nb", "Nb", "Nb", "Rh", "Rh", "Nb", "Nb", "Rh", "Rh"], "cartesian_positions_angstrom": [[-3.438, 1.54, -13.183], [-1.327, 2.751, -13.386], [-3.785, -1.254, -13.986], [-1.416, -0.041, -13.944], [-0.027, 3.538, -11.177], [-1.555, 0.926, -11.226], [-3.046, 3.526, -11.227], [-4.587, -0.929, -9.752], [-1.557, -0.841, -9.749], [-3.091, 1.772, -9.737], [-4.611, -0.891, -7.87], [-1.539, 4.446, -7.868], [-3.076, 1.778, -7.862], [-1.536, 2.666, -7.245], [0.0, 0.002, -7.233], [-3.076, 0.0, -7.234], [-3.077, -0.0, -5.343], [-0.0, -0.0, -5.342], [-1.537, 2.665, -5.349], [-0.0, 1.777, -4.717], [-1.538, 4.44, -4.717], [-3.076, 1.777, -4.718], [0.0, 1.776, -2.831], [-1.538, 4.441, -2.831], [-3.077, 1.776, -2.831], [-1.538, 0.888, -2.204], [-3.077, -1.776, -2.204], [0.0, 3.553, -2.204], [-1.538, 0.888, -0.317], [-3.077, -1.776, -0.317], [0.0, 3.553, -0.317], [-3.077, 0.0, 0.314], [0.0, 0.0, 0.314], [-1.538, 2.664, 0.314], [-3.077, 0.0, 2.206], [0.0, 0.0, 2.206], [-1.538, 2.664, 2.206], [-1.538, 0.888, 2.831], [-3.077, -1.776, 2.831], [0.0, 3.553, 2.831], [-1.545, 0.881, 4.719], [-3.086, -1.778, 4.719], [-0.003, 3.552, 4.72], [-0.015, 1.777, 5.346], [-1.546, 4.428, 5.346], [-3.076, 1.777, 5.348], [-1.551, 4.423, 7.236], [-0.023, 1.776, 7.235], [-3.077, 1.777, 7.238], [-4.632, 2.658, 7.841], [-3.092, -0.01, 7.841], [-1.546, 2.661, 7.921], [-4.639, 2.652, 9.696], [-3.1, -0.012, 9.697], [-1.547, 2.661, 9.909], [-3.173, 1.723, 10.343], [-4.519, -0.976, 10.467], [-1.568, -0.76, 10.466], [-1.658, 2.596, 12.315], [-3.94, 1.302, 12.718], [-1.482, -0.133, 12.836], [-3.933, -1.201, 12.841], [-2.756, 1.941, 14.624], [-0.486, 3.275, 14.751], [-0.304, 0.679, 15.356], [-2.638, -0.614, 15.396], [-4.319, 1.032, 17.258], [-2.03, 2.395, 17.187], [-4.219, -1.565, 17.877], [-1.892, -0.209, 17.905], [-3.01, -0.864, 20.252], [-0.701, 0.459, 20.465], [-3.104, 1.748, 19.649], [-0.802, 3.063, 19.648]]}}], "notes_on_the_results": {"notes": ["in its cell the two crystals have mixed, so the interface isn't abrupt: the barrier there is that of the mixed layer found, and not of the contact's own crystal and face, and the interface energy includes the heat of that reaction, as far as this thin cell and short search let it go", "the search could add or remove atoms at the chemical potentials given, as if from a reservoir, and the interface energy includes what that gained; had the two crystals been their only source, with pure elements left over, the same cells would give 1.03 J/m², or less if those elements reacted in turn", "in cell 1 the thin contact has sheared, changed its structure or lost its order, as most atoms in its middle have left its crystal's sites, and the interface energy includes what that gained"]}, "run_times": ["structure search with the learned potential PET-MAD, 4 runs (74 to 183 atoms): 454 to 879 s each on 16 vCPUs (AMD EPYC, Intel Xeon).", "r²SCAN relaxation in our DFT code (74 atoms): 128 s on 16 vCPUs (Intel Xeon).", "r²SCAN single point in our DFT code (74 atoms): 312 s on 16 vCPUs (Intel Xeon)."]}